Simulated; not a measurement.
{"material": "amorphous Si₀.₈Al₀.₂O₁.₃₈N₀.₃₅ on monolayer MoS₂", "family": "amorphous insulators on monolayer channels", "design": {"channel": "MoS2", "host": "Si", "guest": "Al", "share": 0.2, "nitrogen": 0.2}, "what": "one periodic stack of amorphous Si₀.₈Al₀.₂O₁.₃₈N₀.₃₅ and monolayer MoS₂, with two interfaces", "formula": "Al10Mo12H8N18O72S24Si40", "method": "A stack is periodic, with one perfect trigonal prismatic sheet of 12 formula units between the two faces of a film of the insulator. The film was melted and quenched alone by the learned potential PET-MAD, with every mass set to 25 u, and four hydrogens on each face, which extra anions balance (two H₂O in an oxide). Restraints kept it within 21 Å, the anions apart, and each hydrogen on an anion near its face. That potential, with D3's dispersion, laid the sheet on the film and set the stack's height. Then r²SCAN+rVV10 relaxed its atoms for up to about eight steps at Γ, and r²SCAN at one other k-point lined up the sheet and the film's middle by the potentials at their atoms. The insulator's edges are medians over 6 cells of the glass alone, which PET-MAD quenched and r²SCAN relaxed. They are from PBE0 with 1/ε∞ of exact exchange, in one snapshot of PET-MAD's zero-point and 300 K vibrations. The sheet is cut from the 2H crystal, as r²SCAN+rVV10 relaxes that. Its edges are the free sheet's in HSE06, each moved as spin–orbit coupling moves r²SCAN's. The code is our DFT code, but for the crystal, the spin–orbit shifts and the glass's ε∞, which are VASP's.", "check_against_measurements": {"summary": "This method failed its check, against 20 barriers for holes by photoemission on MoS₂ and WS₂ of one or more layers. A change of insulator was 1.31 eV off (root mean square), where 0.5 was allowed and predicting no change gives 1.28. The values were 1.0 eV off, and the worst, one each of TiO₂ and ZnO, 2.5 eV. Three changes of channel on silica were 0.95 eV off, against 0.57. Six conduction edges by internal photoemission were from 0.4 eV too low to 1.4 eV too high. These figures are from before hydrogen was tethered to the anions in the melt. The channel's gap, which the barrier for electrons subtracts, is unchecked, as are the density, the permittivity and the bonds.", "properties": {}}, "caveats": ["The barriers rest on the dipoles of the film's faces, which the potential and the assumed amount of hydrogen set, and the standard errors leave that out. The potential feels no long-range field, and nothing keeps a film unpolarised. So a stack's barriers are for the film's middle, between faces whose own can differ by 2 eV. An insulator that is grown on a sheet may meet it quite differently, and its screening of the sheet's gap isn't included.", "A stack has a gap if r²SCAN gives it over 0.3 eV at its one k-point. The others are averaged in, and the mean is unsound if they are the majority.", "By our own rule, a cell is partly crystallised if its cations' strongest Bragg peak is over half a perfect crystal's. Glassy ones have 0.15 to 0.4 of it, and some lie between.", "The hybrid's gaps of these glasses can miss those of real films by about 2 eV either way. Silica's is 9.9 eV against a measured 8.9 (Afanas'ev and Stesmans, 2000).", "The quick quench leaves defects in some films, such as molecules of water, or silicon with under four anions."], "against_photoemission": "This very pair wasn't compared. In the check's SiO₂ on monolayer MoS₂, the insulator's conduction edge over the channel's valence edge is 1.41 eV above one group's measured value. In the check's SiO₂ on multilayer MoS₂, the insulator's conduction edge over the channel's valence edge is 0.97 eV above one group's measured value. Nitrogen moves the valence edge, and this design may miss by another amount.", "this_stack": {"electron_barrier_ev": 2.158, "hole_barrier_ev": 3.234, "r2scan_gap_at_one_k_point_ev": 2.047}, "mean_of_all_stacks": {"electron_barrier_ev": 2.492, "hole_barrier_ev": 2.9, "percent_with_a_gap": 87.5}, "partly_crystallised": false, "strongest_bragg_peak_of_the_cations": 0.211, "closest_pair_across_without_hydrogen": {"atoms": "S–O", "angstrom": 3.05}, "hydrogens_on_no_anion": 0, "oxygens_with_two_or_more_hydrogens": 0, "silicons_with_under_four_anions": 0, "quench_ps": 13.8, "structure_from_learned_potential": {"lattice_angstrom": [[11.0, 0.0, 0.0], [-5.5, 9.526, 0.0], [0.0, 0.0, 27.391]], "sites_fractional": [["Mo", 0.1764, 0.6651, 0.0598], ["S", 0.8442, 0.3319, 0.0019], ["S", 0.8423, 0.3317, 0.1157], ["Mo", 0.343, 0.9971, 0.0585], ["S", 0.0107, 0.6643, 0.0024], ["S", 0.0089, 0.6648, 0.116], ["Mo", 0.1763, 0.1639, 0.0594], ["S", 0.8434, 0.8314, 0.0024], ["S", 0.8451, 0.8325, 0.1158], ["Mo", 0.3427, 0.4977, 0.0597], ["S", 0.0089, 0.1628, 0.0032], ["S", 0.0092, 0.1646, 0.1161], ["Mo", 0.51, 0.832, 0.0597], ["S", 0.1768, 0.4992, 0.0032], ["S", 0.1759, 0.498, 0.1165], ["Mo", 0.5104, 0.3322, 0.0584], ["S", 0.1764, 0.998, 0.002], ["S", 0.1776, 0.9969, 0.1151], ["Mo", 0.6778, 0.6644, 0.0594], ["S", 0.3421, 0.3318, 0.0024], ["S", 0.3439, 0.3312, 0.1159], ["Mo", 0.8431, 0.9974, 0.0595], ["S", 0.5098, 0.6647, 0.003], ["S", 0.5106, 0.6649, 0.1164], ["Mo", 0.6782, 0.1652, 0.0585], ["S", 0.3429, 0.83, 0.0025], ["S", 0.3434, 0.8326, 0.1162], ["Mo", 0.8431, 0.4975, 0.0589], ["S", 0.5102, 0.1644, 0.0021], ["S", 0.5114, 0.1654, 0.114], ["Mo", 0.0101, 0.831, 0.0588], ["S", 0.6775, 0.4988, 0.002], ["S", 0.6765, 0.4966, 0.1156], ["Mo", 0.0089, 0.3309, 0.0593], ["S", 0.6768, 0.9972, 0.0025], ["S", 0.6774, 0.9997, 0.1162], ["O", 0.2108, 0.0162, 0.4821], ["N", 0.9588, 0.7909, 0.2738], ["O", 0.3914, 0.4171, 0.3317], ["O", 0.9187, 0.7465, 0.8732], ["O", 0.9014, 0.6997, 0.4055], ["O", 0.3133, 0.6123, 0.8302], ["N", 0.3268, 0.881, 0.2667], ["N", 0.5299, 0.9751, 0.7238], ["O", 0.9864, 0.6415, 0.6943], ["O", 0.8178, 0.217, 0.5829], ["O", 0.6601, 0.6351, 0.2921], ["Si", 0.5624, 0.3838, 0.8336], ["O", 0.2126, 0.2757, 0.482], ["O", 0.3948, 0.4975, 0.4366], ["Al", 0.6191, 0.5442, 0.5253], ["O", 0.9022, 0.6883, 0.7775], ["Si", 0.0645, 0.7448, 0.4028], ["N", 0.6402, 0.9953, 0.5103], ["Si", 0.4937, 0.7718, 0.6117], ["Si", 0.4898, 0.2462, 0.5567], ["O", 0.7357, 0.4684, 0.6425], ["Si", 0.2034, 0.5073, 0.6128], ["Si", 0.6492, 0.5326, 0.6696], ["Si", 0.1291, 0.6319, 0.6988], ["O", 0.6419, 0.9422, 0.4092], ["O", 0.9267, 0.4201, 0.3186], ["Si", 0.1594, 0.5824, 0.8108], ["O", 0.5845, 0.6815, 0.3822], ["O", 0.8641, 0.3114, 0.2341], ["O", 0.5303, 0.7579, 0.6683], ["O", 0.389, 0.1277, 0.3152], ["N", 0.1453, 0.1226, 0.2147], ["Si", 0.4814, 0.4489, 0.7643], ["Si", 0.8487, 0.326, 0.4448], ["Si", 0.1009, 0.1132, 0.8231], ["Si", 0.1481, 0.8627, 0.5133], ["Si", 0.9145, 0.4586, 0.2616], ["O", 0.1967, 0.491, 0.3419], ["Si", 0.5972, 0.0174, 0.4514], ["O", 0.0993, 0.4236, 0.5676], ["N", 0.5578, 0.5438, 0.8199], ["Si", 0.7959, 0.654, 0.255], ["O", 0.27, 0.4103, 0.6268], ["Al", 0.3077, 0.4698, 0.492], ["Al", 0.6487, 0.0826, 0.5694], ["O", 0.0868, 0.9378, 0.8085], ["O", 0.3994, 0.5346, 0.7539], ["O", 0.0581, 0.3178, 0.9111], ["O", 0.3507, 0.8609, 0.7856], ["Si", 0.4048, 0.4244, 0.5976], ["O", 0.8219, 0.4568, 0.4455], ["N", 0.0015, 0.9026, 0.7118], ["O", 0.8209, 0.2694, 0.872], ["O", 0.0508, 0.4211, 0.8246], ["O", 0.0984, 0.0752, 0.3152], ["Si", 0.2943, 0.1961, 0.4704], ["O", 0.9696, 0.3578, 0.4042], ["N", 0.665, 0.5778, 0.4616], ["Si", 0.6618, 0.856, 0.5168], ["Al", 0.2398, 0.0785, 0.3479], ["O", 0.8207, 0.8824, 0.5192], ["Si", 0.4914, 0.8809, 0.2714], ["Si", 0.7618, 0.5491, 0.4207], ["Si", 0.669, 0.2316, 0.8459], ["O", 0.9099, 0.488, 0.5703], ["O", 0.1041, 0.6895, 0.8317], ["Al", 0.5669, 0.6708, 0.24], ["Al", 0.9174, 0.9283, 0.3009], ["Si", 0.5511, 0.6229, 0.4392], ["Al", 0.1265, 0.7724, 0.2655], ["O", 0.5745, 0.4506, 0.7185], ["O", 0.9803, 0.1497, 0.8356], ["O", 0.434, 0.2392, 0.5014], ["N", 0.5924, 0.0633, 0.2693], ["O", 0.7144, 0.677, 0.209], ["Al", 0.5668, 0.5294, 0.342], ["O", 0.7952, 0.5055, 0.2544], ["Si", 0.2913, 0.7708, 0.4827], ["O", 0.9176, 0.3254, 0.497], ["O", 0.5679, 0.7479, 0.4746], ["Si", 0.2849, 0.9764, 0.4295], ["N", 0.4344, 0.4904, 0.5412], ["Si", 0.6093, 0.9287, 0.6819], ["O", 0.6941, 0.1848, 0.4385], ["N", 0.1752, 0.9098, 0.381], ["Al", 0.8629, 0.8994, 0.673], ["Si", 0.2849, 0.4515, 0.3021], ["Si", 0.6414, 0.8496, 0.3635], ["O", 0.064, 0.5987, 0.2487], ["O", 0.1179, 0.5232, 0.6577], ["N", 0.6045, 0.0725, 0.8248], ["O", 0.6686, 0.478, 0.373], ["O", 0.3264, 0.1522, 0.4144], ["O", 0.5218, 0.8294, 0.3248], ["O", 0.5717, 0.9529, 0.6212], ["O", 0.7738, 0.694, 0.6894], ["O", 0.7955, 0.8963, 0.3459], ["N", 0.7761, 0.6481, 0.5656], ["O", 0.0367, 0.8577, 0.5498], ["O", 0.2107, 0.168, 0.8676], ["O", 0.8895, 0.906, 0.6122], ["Si", 0.9205, 0.7263, 0.7199], ["Si", 0.1383, 0.0033, 0.7472], ["O", 0.1534, 0.3185, 0.2761], ["O", 0.2608, 0.7894, 0.69], ["O", 0.4252, 0.1567, 0.223], ["O", 0.0876, 0.6289, 0.3756], ["O", 0.4303, 0.2995, 0.792], ["Si", 0.9718, 0.2873, 0.8606], ["Si", 0.5285, 0.9378, 0.79], ["O", 0.1486, 0.1486, 0.7662], ["O", 0.398, 0.2712, 0.5977], ["Al", 0.7812, 0.1392, 0.2555], ["O", 0.5378, 0.5324, 0.6326], ["N", 0.8961, 0.0639, 0.2627], ["Si", 0.459, 0.632, 0.8052], ["O", 0.5582, 0.8241, 0.231], ["O", 0.6418, 0.3956, 0.551], ["N", 0.4099, 0.9343, 0.4485], ["O", 0.2824, 0.6233, 0.4878], ["Si", 0.0041, 0.7565, 0.8245], ["O", 0.7707, 0.9793, 0.6917], ["O", 0.519, 0.1258, 0.5703], ["O", 0.2831, 0.0139, 0.731], ["O", 0.5563, 0.801, 0.7968], ["O", 0.696, 0.3717, 0.8105], ["Si", 0.0734, 0.1573, 0.263], ["N", 0.5575, 0.2793, 0.8804], ["O", 0.3312, 0.6665, 0.5998], ["Si", 0.7808, 0.5074, 0.5852], ["O", 0.2724, 0.8398, 0.5355], ["N", 0.3802, 0.5611, 0.2563], ["N", 0.1367, 0.7673, 0.4614], ["Si", 0.9318, 0.3559, 0.5549], ["Si", 0.353, 0.9119, 0.7295], ["Si", 0.0477, 0.4705, 0.3596], ["O", 0.5943, 0.7766, 0.5689], ["Si", 0.8776, 0.8226, 0.5631], ["Si", 0.4365, 0.0688, 0.2695], ["O", 0.1464, 0.5834, 0.752], ["H", 0.0849, 0.0333, 0.1961], ["H", 0.2486, 0.1526, 0.2129], ["H", 0.3199, 0.5818, 0.2335], ["H", 0.4749, 0.158, 0.1938], ["H", 0.1323, 0.2954, 0.912], ["H", 0.5054, 0.2443, 0.9122], ["H", 0.2994, 0.1701, 0.8629], ["H", 0.8197, 0.7134, 0.8688]]}, "structure_after_r2scan": {"lattice_angstrom": [[11.0, 0.0, 0.0], [-5.5, 9.526, 0.0], [0.0, 0.0, 27.391]], "sites_fractional": [["Mo", 0.211, 0.6713, 0.0599], ["S", 0.8775, 0.3382, 0.0022], ["S", 0.8778, 0.338, 0.1162], ["Mo", 0.3773, 0.0033, 0.0594], ["S", 0.0443, 0.6708, 0.0026], ["S", 0.0434, 0.671, 0.1167], ["Mo", 0.2109, 0.1706, 0.06], ["S", 0.8766, 0.8368, 0.0026], ["S", 0.8782, 0.8382, 0.1167], ["Mo", 0.377, 0.5041, 0.06], ["S", 0.0447, 0.1697, 0.0031], ["S", 0.0431, 0.1716, 0.1162], ["Mo", 0.5438, 0.8378, 0.06], ["S", 0.2119, 0.5055, 0.003], ["S", 0.2099, 0.504, 0.117], ["Mo", 0.5442, 0.3382, 0.0595], ["S", 0.2109, 0.0043, 0.0024], ["S", 0.2111, 0.0031, 0.1163], ["Mo", 0.7108, 0.6708, 0.0601], ["S", 0.3767, 0.3376, 0.0027], ["S", 0.3774, 0.3372, 0.1171], ["Mo", 0.877, 0.0038, 0.0596], ["S", 0.5439, 0.6708, 0.0031], ["S", 0.5435, 0.6708, 0.1169], ["Mo", 0.7122, 0.1713, 0.0592], ["S", 0.3775, 0.8369, 0.0026], ["S", 0.3774, 0.8378, 0.1171], ["Mo", 0.8768, 0.504, 0.0594], ["S", 0.5444, 0.1709, 0.0026], ["S", 0.5457, 0.1711, 0.1156], ["Mo", 0.0438, 0.8375, 0.0593], ["S", 0.7105, 0.5048, 0.0025], ["S", 0.7106, 0.5038, 0.1168], ["Mo", 0.044, 0.3381, 0.0592], ["S", 0.7105, 0.0035, 0.0025], ["S", 0.7114, 0.0051, 0.1169], ["O", 0.2012, 0.0155, 0.4815], ["N", 0.9559, 0.7936, 0.274], ["O", 0.3858, 0.4172, 0.3305], ["O", 0.906, 0.735, 0.8743], ["O", 0.8944, 0.6972, 0.4037], ["O", 0.298, 0.6028, 0.8294], ["N", 0.3247, 0.8848, 0.266], ["N", 0.5175, 0.971, 0.7244], ["O", 0.9763, 0.6399, 0.6942], ["O", 0.8083, 0.2172, 0.5828], ["O", 0.6574, 0.6376, 0.2918], ["Si", 0.5459, 0.3767, 0.8325], ["O", 0.2058, 0.276, 0.481], ["O", 0.3902, 0.4993, 0.4356], ["Al", 0.6122, 0.5448, 0.5245], ["O", 0.8891, 0.6821, 0.7775], ["Si", 0.0576, 0.7431, 0.4009], ["N", 0.6309, 0.9942, 0.5102], ["Si", 0.4851, 0.7719, 0.6116], ["Si", 0.4811, 0.246, 0.5558], ["O", 0.7254, 0.4655, 0.6418], ["Si", 0.1947, 0.5068, 0.6123], ["Si", 0.6392, 0.5301, 0.669], ["Si", 0.1182, 0.629, 0.6987], ["O", 0.636, 0.9416, 0.4093], ["O", 0.9183, 0.4202, 0.3187], ["Si", 0.1442, 0.5741, 0.8103], ["O", 0.5812, 0.683, 0.3815], ["O", 0.8604, 0.3134, 0.2338], ["O", 0.5199, 0.7568, 0.6683], ["O", 0.3848, 0.1294, 0.3145], ["N", 0.1462, 0.118, 0.2147], ["Si", 0.4685, 0.4447, 0.7629], ["Si", 0.8415, 0.3249, 0.444], ["Si", 0.089, 0.109, 0.8262], ["Si", 0.1397, 0.8622, 0.5126], ["Si", 0.9097, 0.4603, 0.2615], ["O", 0.1873, 0.4847, 0.3406], ["Si", 0.5894, 0.0166, 0.4509], ["O", 0.0901, 0.4222, 0.5674], ["N", 0.5404, 0.5362, 0.8194], ["Si", 0.7941, 0.6573, 0.2548], ["O", 0.2613, 0.4094, 0.626], ["Al", 0.3018, 0.4697, 0.4907], ["Al", 0.6393, 0.0824, 0.5689], ["O", 0.0724, 0.9291, 0.8099], ["O", 0.3883, 0.5321, 0.752], ["O", 0.0481, 0.3294, 0.9118], ["O", 0.3374, 0.8556, 0.7861], ["Si", 0.3961, 0.4239, 0.5966], ["O", 0.8155, 0.4561, 0.4448], ["N", 0.9889, 0.8994, 0.7132], ["O", 0.8055, 0.265, 0.8725], ["O", 0.0341, 0.413, 0.8237], ["O", 0.0942, 0.0783, 0.3151], ["Si", 0.2862, 0.1948, 0.4692], ["O", 0.9623, 0.3549, 0.4037], ["N", 0.66, 0.5787, 0.461], ["Si", 0.6542, 0.8563, 0.5168], ["Al", 0.2346, 0.0782, 0.3466], ["O", 0.8135, 0.8834, 0.5196], ["Si", 0.4884, 0.8834, 0.271], ["Si", 0.7547, 0.5476, 0.4197], ["Si", 0.6543, 0.2263, 0.8461], ["O", 0.9013, 0.4874, 0.5696], ["O", 0.0905, 0.6817, 0.8316], ["Al", 0.5653, 0.6748, 0.2395], ["Al", 0.913, 0.931, 0.3002], ["Si", 0.5467, 0.6244, 0.4383], ["Al", 0.1236, 0.7756, 0.265], ["O", 0.5641, 0.4475, 0.7178], ["O", 0.9692, 0.1454, 0.84], ["O", 0.4257, 0.2374, 0.5004], ["N", 0.5906, 0.0655, 0.27], ["O", 0.7131, 0.6812, 0.2089], ["Al", 0.5611, 0.53, 0.3408], ["O", 0.7908, 0.5075, 0.2541], ["Si", 0.2843, 0.7707, 0.4819], ["O", 0.9091, 0.3243, 0.4966], ["O", 0.562, 0.7471, 0.4748], ["Si", 0.2752, 0.973, 0.4287], ["N", 0.4276, 0.4904, 0.5402], ["Si", 0.5983, 0.9273, 0.6822], ["O", 0.6866, 0.1841, 0.4382], ["N", 0.1683, 0.9083, 0.3795], ["Al", 0.853, 0.8982, 0.6735], ["Si", 0.28, 0.4516, 0.3003], ["Si", 0.6366, 0.8509, 0.3628], ["O", 0.0602, 0.6006, 0.2497], ["O", 0.1089, 0.522, 0.6572], ["N", 0.5908, 0.0672, 0.825], ["O", 0.6592, 0.4757, 0.3726], ["O", 0.3183, 0.1501, 0.4136], ["O", 0.5159, 0.8291, 0.3247], ["O", 0.5615, 0.9525, 0.6215], ["O", 0.763, 0.6907, 0.6891], ["O", 0.7914, 0.9002, 0.3454], ["N", 0.7678, 0.6477, 0.5654], ["O", 0.029, 0.857, 0.5497], ["O", 0.2006, 0.1591, 0.8696], ["O", 0.8822, 0.9041, 0.6129], ["Si", 0.909, 0.723, 0.7201], ["Si", 0.1243, 0.9982, 0.7495], ["O", 0.1526, 0.3205, 0.2721], ["O", 0.2494, 0.7869, 0.6904], ["O", 0.4315, 0.1647, 0.2227], ["O", 0.0836, 0.6265, 0.3759], ["O", 0.4167, 0.2941, 0.7898], ["Si", 0.9579, 0.2847, 0.8621], ["Si", 0.5147, 0.932, 0.7905], ["O", 0.1336, 0.1428, 0.7689], ["O", 0.3892, 0.2707, 0.5969], ["Al", 0.7791, 0.1407, 0.255], ["O", 0.5284, 0.5314, 0.6321], ["N", 0.895, 0.0665, 0.2615], ["Si", 0.4444, 0.6255, 0.8045], ["O", 0.5573, 0.8282, 0.2307], ["O", 0.6333, 0.3955, 0.5504], ["N", 0.4024, 0.9332, 0.4483], ["O", 0.2745, 0.6227, 0.4875], ["Si", 0.9897, 0.748, 0.825], ["O", 0.7596, 0.9772, 0.6919], ["O", 0.51, 0.1256, 0.57], ["O", 0.2692, 0.009, 0.7331], ["O", 0.5415, 0.7949, 0.7967], ["O", 0.6804, 0.3648, 0.8104], ["Si", 0.0719, 0.1576, 0.2614], ["N", 0.5375, 0.27, 0.8792], ["O", 0.3227, 0.6659, 0.5993], ["Si", 0.7723, 0.5068, 0.5848], ["O", 0.263, 0.8377, 0.5349], ["N", 0.3785, 0.5659, 0.256], ["N", 0.1311, 0.7701, 0.4601], ["Si", 0.923, 0.3551, 0.5544], ["Si", 0.3406, 0.9085, 0.7302], ["Si", 0.0406, 0.4679, 0.3589], ["O", 0.5871, 0.7776, 0.5692], ["Si", 0.8698, 0.8225, 0.5633], ["Si", 0.4356, 0.072, 0.2691], ["O", 0.1336, 0.5773, 0.7515], ["H", 0.0889, 0.0231, 0.1988], ["H", 0.2506, 0.1524, 0.2129], ["H", 0.3183, 0.5853, 0.2326], ["H", 0.4903, 0.1725, 0.1953], ["H", 0.0917, 0.2774, 0.9231], ["H", 0.4914, 0.2412, 0.9122], ["H", 0.2849, 0.1523, 0.8662], ["H", 0.8098, 0.7132, 0.8725]]}, "definitions": "The barrier for holes is the channel's valence edge less the insulator's, and that for electrons is the insulator's conduction edge less the channel's. By our own rule, the glass's valence edge passes over one filled level for every 20 anions, which in oxides usually puts it 0.2 to 0.7 eV under the highest, and with nitrogen can put it further. Its conduction edge passes over up to as many empty levels that are spread over fewer than ten atoms.", "run_times": ["r²SCAN and HSE06 on the channel in our DFT code, 2 runs (3 to 12 atoms): 8 to 30 s each on 16 vCPUs (AMD EPYC, Intel Xeon).", "melt, quench and vibrations of the glass with PET-MAD, 6 runs (120 atoms): 2,501 to 3,074 s each on 4 vCPUs (AMD EPYC).", "r²SCAN relaxation of the glass in our DFT code, 6 runs (120 atoms): 108 to 483 s each on 16 vCPUs (AMD EPYC, Intel Xeon).", "levels of the glass in our DFT code, once with HSE06 and twice with dielectric-dependent PBE0, 6 runs (120 atoms): 172 to 740 s each on 16 vCPUs (AMD EPYC, Intel Xeon).", "melt and quench of the film with PET-MAD, 16 runs (148 atoms): 1,527 to 3,148 s each on 4 vCPUs (AMD EPYC, Intel Xeon).", "relaxation of the sheet on the film with PET-MAD and D3, 16 runs (184 atoms): 386 to 922 s each on 4 vCPUs (AMD EPYC, Intel Xeon).", "r²SCAN+rVV10 relaxation of the stack in our DFT code, 16 runs (184 atoms): 56 to 193 s each on 16 vCPUs (AMD EPYC, Intel Xeon)."]}